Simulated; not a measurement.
{"formula": "SrMg4Ni", "space_group": "Pmma", "property": "Bader charges", "method": {"name": "r²SCAN, with Bader's analysis of the density", "program": "our DFT code", "known_error": "In our tests on over 100 crystals, our DFT code's and VASP's mean charges of an element differed by 0.01 e in the median, and by about 0.3 e at most, in perchlorates, where our DFT code's match a calculation with all the electrons."}, "notes": ["Sites are numbered by element in the order of the structure's list, and are given only where an element's atoms differ by 0.05 e or more.", "A Bader charge is not an oxidation state: in a salt it's usually smaller, and in an alloy it also counts how the atoms share the space.", "Our own script averages the atoms' charges, and gives any maximum of the density on a bond between two like atoms of a non-metal or metalloid to those atoms.", "Electrons between the atoms, as in an electride, count as an atom's unless the density has a maximum there."], "values": {"mean_charges_e": {"Sr": 1.21, "Mg": 0.74, "Ni": -4.15}, "charges_of_unlike_sites_e": {"Mg1": 1.18, "Mg2": 0.59, "Mg3": 0.59}, "mean_basin_volumes_Å3": {"Sr": 23.3, "Mg": 17.1, "Ni": 52.3}}, "structure": {"cell": {"a": 8.763, "b": 4.217, "c": 7.802}, "sites": [["Sr", "2e", 0.25, 0, 0.4121], ["Mg", "2a", 0, 0, 0], ["Mg", "2f", 0.25, 0.5, 0.0394], ["Mg", "4j", 0.0713, 0.5, 0.7161], ["Ni", "2e", 0.25, 0, 0.816]], "relaxed_in": "r²SCAN", "starting_structure": "a calculated one from the Alexandria database"}, "ground_state": {"method": "r²SCAN", "program": "our DFT code", "energy_above_hull_meV_per_atom": 44, "magnetic_order": "none"}, "run_times": {"this_property": ["Our DFT code, r²SCAN single point with Bader charges (12 atoms, 320 k-points): 16 s on 16 vCPUs (AMD EPYC)."]}}